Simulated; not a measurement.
{"formula": "CaH2", "space_group": "Pnma", "property": "relaxed structure and ground state", "method": {"name": "BLYP", "program": "dft", "in_general": "The crystal is relaxed with density functional theory in a plane-wave PAW code, using BLYP, a GGA functional, with spin. DFT starts from a learned potential's guess (PET-MAD or PET-OMat) where that lies near the starting structure, and from the starting structure too where the guess goes far. A few collinear magnetic orders are tried wherever a moment survives, and the relaxation keeps the starting symmetry unless such an order lowers it. All this is at 0 K, for perfectly ordered crystals, without zero-point energy, spin–orbit coupling, a Hubbard U or long-range dispersion forces."}, "values": {"volume_Å3_per_atom": 12.21, "density_g_per_cm3": 1.91, "formation_energy_eV_per_atom": -0.614, "band_gap_eV": 3.3, "least_direct_gap_eV": 3.92, "magnetic_order": "none"}, "structure": {"cell": {"a": 5.968, "b": 3.593, "c": 6.832}, "sites": [["Ca", "4c", 0.2398, 0.25, 0.1101], ["H", "4c", 0.3576, 0.25, 0.427], ["H", "4c", 0.4741, 0.25, 0.8284]], "relaxed_in": "BLYP", "starting_structure": "a measured one from the Crystallography Open Database", "before_relaxation": {"space_group": "Pnma", "cell": {"a": 5.97, "b": 3.602, "c": 6.834}, "sites": [["Ca", "4c", 0.2396, 0.25, 0.1099], ["H", "4c", 0.362, 0.25, 0.428], ["H", "4c", 0.471, 0.25, 0.828]]}}, "measured": ["Measured at 150 K: a = 5.970 Å, b = 3.602 Å and c = 6.834 Å (Lang et al., Journal of the American Chemical Society, 2010; COD 4103660). The relaxed volume is 0.3% smaller. In the measured cell, the relaxed fractional coordinates put every atom within 0.03 Å of its measured place."], "notes_on_the_results": {"notes": ["Relaxed CaH₂: space group Pnma, 12 atoms in the primitive cell, 12.21 Å³ per atom, 1.91 g/cm³", "Neighbours: Ca has 9 H at 2.26 to 2.66 Å. H1 has 4 Ca (2 at 2.26, 1 at 2.28 and 1 at 2.30 Å). H2 has 5 Ca (1 at 2.38, 2 at 2.51 and 2 at 2.66 Å). The shortest Ca–Ca distance is 3.54 Å.", "Formation energy: −0.614 eV per atom, from fcc Ca (space group Fm-3m) and H₂ molecules.", "Magnetism: no moments survive from a start with parallel spins.", "Band gap (BLYP): 3.30 eV, indirect, from a point near k = (0.33, 0, 0) to a point near k = (0.43, 0.37, 0). The least direct gap is 3.92 eV, at a point near k = (0.2, 0, 0.33). Here k is in the reciprocal axes of the conventional cell."]}, "run_times": {"this_calculation": ["BLYP single point, 2 runs (12 atoms): 7 s (60 k-points, spin-polarised) and 8 s (270 k-points) on 4 vCPUs (Intel Xeon).", "BLYP relaxation (12 atoms, 60 k-points, 5 steps): 6 s on 4 vCPUs (Intel Xeon).", "BLYP single point with band energies, 4 runs (12 atoms, 60 k-points): from 4 s (bands at 10 k-points) to 9 s (bands at 103 k-points) on 4 vCPUs (Intel Xeon), summing to 24 s.", "Together these used 3.0 vCPU-minutes."]}}